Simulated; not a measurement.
{"formula": "LaZnInSe3", "space_group": "P2_1/m", "property": "effective masses", "method": {"name": "r²SCAN+rVV10 without spin–orbit coupling or phonons, as the bare bands' conductivity masses, averaged over each edge's carriers at 300 K", "program": "The DFT code and BoltzTraP2 26.3.1", "known_error": "In our tests against HSE06 with spin–orbit coupling, r²SCAN's mean masses were 8% off for the electrons of 12 semiconductors and 13% off for the holes of nine, which were mostly too light."}, "notes": ["A carrier's mass is the harmonic mean over directions.", "The distance to the next band is the least at one k-point, among the states within 0.1 eV of the edge.", "Spin–orbit coupling on its heavy atoms can change the masses markedly.", "Coordinates of k are in the reciprocal axes of the conventional cell.", "The remaining notes are on the crystal's structure and ground state.", "The gap in r²SCAN+rVV10 is typically 20 to 30% too narrow, by our tests."], "caution": "The crystal's structure or ground state is in some doubt; see the notes after the results.", "structure": {"cell": {"a": 7.761, "b": 4.234, "c": 9.996, "beta": 99.1}, "sites": [["La", "2e", 0.2642, 0.25, 0.0857], ["Zn", "2e", 0.5384, 0.25, 0.6177], ["In", "2e", 0.8936, 0.25, 0.3414], ["Se", "2e", -0.0157, 0.25, 0.8402], ["Se", "2e", 0.3025, 0.25, 0.4156], ["Se", "2e", 0.459, 0.25, 0.8416]], "relaxed_in": "r²SCAN+rVV10", "starting_structure": "a calculated one from the Open Quantum Materials Database"}, "values": {"electron_mass_mₑ": 0.56, "electron_masses_by_direction_mₑ": {"at 24° from [101]": 0.44, "along b": 0.49, "at 9° from [10−1]": 0.95}, "electron_density_of_states_mass_mₑ": 0.59, "effective_density_of_conduction_states_at_300_K_per_cm3": 1.1e+19, "conduction_bottom_at": "Γ", "distance_to_the_next_conduction_band_eV": 0.11, "hole_mass_mₑ": 0.97, "hole_masses_by_direction_mₑ": {"along [10−1]": 0.6, "along b": 0.88, "at 14° from [101]": 3.3}, "hole_density_of_states_mass_mₑ": 1.8, "effective_density_of_valence_states_at_300_K_per_cm3": 5.9e+19, "valence_top_at": "near k = (0.32, 0, −0.37)", "distance_to_the_next_valence_band_eV": 0.15}, "ground_state": {"method": "r²SCAN+rVV10", "program": "dft", "energy_above_hull_meV_per_atom": 95, "magnetic_order": "none"}, "notes_on_the_results": {"notes": ["The remaining notes are on the crystal's structure and ground state.", "The crystal's relaxation moved far from the starting structure."]}, "run_times": {"this_property": ["r²SCAN+rVV10 single point with band energies, 6 runs (12 atoms, 30 k-points): from 8 s (bands at 52 k-points) to 33 s (bands at 320 k-points) on 16 vCPUs, summing to 2.1 min.", "r²SCAN+rVV10 single point with band energies (12 atoms, 30 k-points, bands at 1 k-point): 14 s on 4 vCPUs (Intel Xeon).", "BoltzTraP2, band interpolation and Boltzmann transport (12 atoms, 4 bands, 764 irreducible k-points): 30 s on 4 vCPUs (AMD EPYC).", "Together these used 36 vCPU-minutes."]}}